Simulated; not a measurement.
{"formula": "Ti5Co4Ag", "space_group": "P4/mmm", "property": "orbital make-up of the electronic states", "method": {"name": "r²SCAN, with Löwdin's projections of the states", "program": "our DFT code", "known_error": "In our tests on 61 crystals, our DFT code and VASP agreed within 0.05 eV on a centre and 1 point on a share nine times in ten, but another choice of orbitals often changes a share by 10 to 60% of itself, and typically moves a centre by 0.1 eV, or by 0.3 for an early metal's d and 0.7 for a metal's p."}, "notes": ["Our DFT code projects the states on free atoms' orbitals, made orthogonal by Löwdin's method, and our own script averages over energy, so counts and shares are approximate.", "A shell's centre is the mean energy of the middle 80% of its filled states, over all its element's atoms, and its marks are the means around their 10% and 90% points. Its count includes its share of the bonds, so a formally empty shell has one too.", "Energies are from the Fermi level, and states are counted down to −12 eV, or −17 for Ti 3d. A shell may have gaps between its marks, so its centre is a mean and needn't be a level. Weight in a distant band can pull a mark far out, and the centre too.", "Densities of states are of both spins, and are converged to about 5%, except beside narrow peaks and in dips. Those at the Fermi level are averaged over about 0.1 eV, so beside a steep edge they take in its tail.", "The rest of the states lies in shells that aren't named, such as most elements' outer s, or in no orbital, as between the atoms. Most metals' empty p shells aren't projected on, so their neighbours' counts and shares take in part of that weight.", "The remaining notes are on the crystal's structure and ground state.", "r²SCAN puts the magnetic metals Cr, Fe and Co too low in energy beside many of their compounds, so one that has been made can seem unstable, most of all where that element is among its competing phases.", "r²SCAN can give a metal moments that are too large, or that the real one lacks, and can choose the wrong order."], "structure": {"cell": {"a": 2.964, "c": 16.07}, "sites": [["Ti", "1a", 0, 0, 0], ["Ti", "2g", 0, 0, 0.1874], ["Ti", "2g", 0, 0, 0.3748], ["Co", "2h", 0.5, 0.5, 0.0933], ["Co", "2h", 0.5, 0.5, 0.2784], ["Ag", "1d", 0.5, 0.5, 0.5]], "relaxed_in": "r²SCAN", "starting_structure": "a calculated one from the Alexandria database"}, "values": {"filled_shells": {"Ti 3d": {"electrons_per_atom": 2.9, "centre_eV": -2.11, "lower_mark_eV": -4.3, "upper_mark_eV": -0.4}, "Co 3d": {"electrons_per_atom": 7.8, "centre_eV": -2.61, "lower_mark_eV": -4.0, "upper_mark_eV": -1.4}, "Ag 4d": {"electrons_per_atom": 9.7, "centre_eV": -5.32, "lower_mark_eV": -6.1, "upper_mark_eV": -4.2}}, "states_at_the_fermi_level_per_eV_per_atom": 0.6, "mean_states_per_eV_per_atom_in_ranges_from_the_fermi_level": {"−1.5 to 0 eV": 0.72, "−0.3 to 0 eV": 0.61, "0 to 0.3 eV": 0.69, "0 to 1.5 eV": 1.27}, "shares_at_the_fermi_level_percent": {"Ti 3d": 71, "Co 3d": 13, "Ag 4d": 1, "the rest": 15}, "states_at_the_fermi_level_per_eV_per_atom_of_its_element": {"Ti 3d": 0.85, "Co 3d": 0.2, "Ag 4d": 0.067}}, "ground_state": {"method": "r²SCAN", "program": "our DFT code", "energy_above_hull_meV_per_atom": 45, "magnetic_order": "ferromagnetic"}, "notes_on_the_results": {"notes": ["Within 1.5 eV of the Fermi level the density of states, per eV and atom and averaged over about 0.1 eV, is highest (2.29) at +1.25 eV. Within 1.5 eV of the Fermi level it is lowest (0.50) at −0.80 eV."]}, "run_times": {"this_property": ["Our DFT code, r²SCAN single point with density of states (10 atoms, 432 k-points, 1,936-point k-mesh for the density of states, spin-polarised): 48 s on 16 vCPUs (AMD EPYC)."]}}